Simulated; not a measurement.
{"formula": "Zn3BeS4", "space_group": "P-43m", "property": "phonon spectrum", "method": {"name": "harmonic phonons by finite displacements in r²SCAN", "program": "The DFT code for the forces and phonopy 4.13 for the interpolation, with our own scripts for the force constants and sums", "known_error": "In our tests of r²SCAN on insulators without moments, the highest optical frequency at Γ, without any longitudinal shift, was typically 1.3% from the measured one (91 crystals) and the entropy at 298 K 1.2% (62), with nine in ten within about 6 and 4%, but one soft polar mode was 30% too low."}, "notes": ["The force constants are from frozen waves at 10 distinct wavevectors, on a superlattice that is at least 21 Å across.", "The LO–TO splitting is from Born charges and ε∞ found by perturbation theory with r²SCAN.", "The optical frequencies at Γ are without the shift of the longitudinal modes.", "The sums over the modes are given whether or not the crystal survives to each temperature, and leave out anharmonicity and thermal expansion.", "An instability between the calculated wavevectors could be missed, as could a weak one to a uniform strain.", "The Debye temperature is that of a Debye spectrum with the same mean frequency, and can lie far from the usual one, which rests on the sound waves.", "The dispersion's lines are in the reciprocal axes of the conventional cell, and run from Γ up to the wave that doubles the primitive cell. A point with * is interpolated, which is least sure for the lowest branches, and can make a real mode imaginary. At ζ = 0 the longitudinal modes have their shift for that direction.", "The remaining notes are on the crystal's structure and ground state.", "The gap in r²SCAN is typically 20 to 30% too narrow, by our tests."], "values": {"has_imaginary_modes": false, "highest_frequency_cm-1": 531, "optical_frequencies_at_gamma_cm-1": [97, 97, 97, 131, 131, 131, 258, 258, 258, 301, 301, 301, 325, 325, 325, 329, 343, 343, 490, 490, 490], "highest_longitudinal_frequency_at_gamma_cm-1": 530, "frequencies_at_zone_boundary_cm-1": {"R": [77, 77, 77, 79, 79, 103, 103, 103, 197, 257, 257, 257, 294, 294, 301, 301, 301, 343, 350, 350, 350, 497, 497, 497], "X": [84, 84, 96, 96, 112, 128, 148, 148, 150, 232, 253, 253, 300, 300, 311, 312, 324, 324, 338, 351, 358, 473, 473, 531], "M": [84, 87, 98, 98, 117, 130, 130, 145, 171, 240, 240, 257, 287, 308, 312, 312, 320, 325, 343, 349, 349, 485, 485, 504]}, "dispersion_cm-1": {"(ζ, 0, 0)": {"ζ = 0": [0, 0, 0, 97, 97, 97, 131, 131, 132, 258, 258, 278, 301, 301, 320, 325, 325, 325, 329, 343, 343, 490, 490, 530], "ζ = 1/8*": [30, 30, 44, 99, 99, 100, 133, 133, 134, 258, 258, 274, 301, 301, 316, 322, 324, 324, 334, 344, 346, 487, 487, 530], "ζ = 1/4": [56, 56, 84, 100, 100, 105, 138, 138, 139, 256, 256, 260, 301, 301, 312, 317, 324, 324, 337, 347, 352, 481, 481, 530], "ζ = 3/8*": [75, 75, 99, 99, 110, 116, 145, 145, 145, 242, 254, 254, 301, 301, 311, 313, 324, 324, 338, 350, 356, 476, 476, 531], "ζ = 1/2": [84, 84, 96, 96, 112, 128, 148, 148, 150, 232, 253, 253, 300, 300, 311, 312, 324, 324, 338, 351, 358, 473, 473, 531]}, "(ζ, ζ, 0)": {"ζ = 0": [0, 0, 0, 97, 97, 97, 131, 131, 132, 258, 258, 278, 301, 301, 320, 325, 325, 325, 329, 343, 343, 490, 490, 530], "ζ = 1/8*": [29, 44, 67, 98, 100, 103, 130, 134, 140, 255, 257, 271, 299, 301, 315, 321, 322, 324, 337, 344, 347, 486, 489, 526], "ζ = 1/4": [55, 77, 99, 105, 109, 118, 127, 139, 156, 247, 252, 256, 296, 304, 314, 317, 319, 321, 343, 347, 352, 479, 486, 520], "ζ = 3/8*": [76, 94, 98, 102, 112, 128, 134, 143, 166, 241, 241, 256, 291, 309, 309, 315, 319, 322, 344, 348, 351, 479, 485, 511], "ζ = 1/2": [84, 87, 98, 98, 117, 130, 130, 145, 171, 240, 240, 257, 287, 308, 312, 312, 320, 325, 343, 349, 349, 485, 485, 504]}, "(ζ, ζ, ζ)": {"ζ = 0": [0, 0, 0, 97, 97, 97, 131, 131, 132, 258, 258, 278, 301, 301, 320, 325, 325, 325, 329, 343, 343, 490, 490, 530], "ζ = 1/8*": [40, 40, 85, 96, 104, 104, 132, 132, 145, 255, 255, 268, 299, 299, 316, 321, 321, 322, 339, 347, 347, 487, 487, 524], "ζ = 1/4": [66, 66, 92, 107, 107, 127, 127, 136, 172, 245, 249, 249, 297, 297, 314, 316, 316, 326, 344, 350, 350, 485, 485, 514], "ζ = 3/8*": [78, 78, 83, 95, 95, 110, 110, 126, 186, 252, 252, 252, 295, 295, 305, 308, 308, 337, 347, 350, 350, 491, 491, 502], "ζ = 1/2": [77, 77, 77, 79, 79, 103, 103, 103, 197, 257, 257, 257, 294, 294, 301, 301, 301, 343, 350, 350, 350, 497, 497, 497]}}, "density_of_states": {"bin_width_cm-1": 40, "percent_of_modes": [0, 5, 18, 12, 3, 1, 11, 20, 18, 0, 0, 2, 9, 1]}, "mean_frequency_cm-1": 256, "mean_frequency_by_element_cm-1": {"Zn": 155, "Be": 454, "S": 282}, "debye_temperature_of_the_mean_frequency_K": 491, "widest_gap_cm-1": 115, "branch_groups": [{"branches": 9, "range_cm-1": [0, 197], "kinetic_energy_percent": {"Zn": 77, "S": 22}}, {"branches": 3, "range_cm-1": [232, 278], "kinetic_energy_percent": {"S": 64, "Zn": 29}}, {"branches": 9, "range_cm-1": [287, 358], "kinetic_energy_percent": {"S": 86, "Zn": 14}}, {"branches": 3, "range_cm-1": [473, 531], "kinetic_energy_percent": {"Be": 86, "S": 13}}], "zero_point_energy_meV_per_atom": 47.6, "vibrational_free_energy_meV_per_atom": {"50 K": 47, "100 K": 45, "200 K": 32, "298 K": 10, "600 K": -98, "1000 K": -298}, "vibrational_entropy_J_per_K_mol_atoms": {"50 K": 2.1, "100 K": 7.3, "200 K": 17.5, "298 K": 25.6, "600 K": 41.6, "1000 K": 54.1}, "isochoric_heat_capacity_J_per_K_mol_atoms": {"50 K": 4.6, "100 K": 10.8, "200 K": 18.5, "298 K": 21.5, "600 K": 24.0, "1000 K": 24.6}, "isochoric_specific_heat_at_298_K_J_per_g_K": 0.517, "mean_on_site_force_constant_N_per_m": {"Zn": 119, "Be": 115, "S": 166}, "rms_displacement_along_one_axis_at_298_K_Å": {"Zn": 0.096, "Be": 0.096, "S": 0.083}, "rms_displacement_along_one_axis_at_0_K_Å": {"Zn": 0.046, "Be": 0.069, "S": 0.048}}, "structure": {"cell": {"a": 5.26}, "sites": [["Zn", "3c", 0, 0.5, 0.5], ["Be", "1a", 0, 0, 0], ["S", "4e", 0.2356, 0.2356, 0.2356]], "relaxed_in": "r²SCAN", "starting_structure": "a calculated one from the Alexandria database"}, "ground_state": {"method": "r²SCAN", "program": "dft", "energy_above_hull_meV_per_atom": 20, "magnetic_order": "none"}, "notes_on_the_results": {"notes": ["The zone's boundary is listed only where a wave doubles the cell. The softest mode there has 76% of its kinetic energy on Zn and 24% on S. Zn moves furthest."]}, "run_times": {"this_property": ["r²SCAN single point, 15 runs: from 6 s (8 atoms, 128 k-points) to 23 s (16 atoms, 4×4×4 k-mesh) on 4 vCPUs (AMD EPYC), summing to 4.5 min.", "r²SCAN single point, 35 runs (32 atoms, 32 k-points): 13 to 20 s each on 16 vCPUs, summing to 9.3 min.", "r²SCAN DFPT permittivity and Born charges with their ground state (8 atoms, 54 k-points, further k-points of its own for the field's response): 13 s on 4 vCPUs (AMD EPYC).", "phonopy, phonon spectrum and thermal properties from given force constants (8 atoms): 3 s on 4 vCPUs (AMD EPYC).", "phonopy, phonon density of states from given force constants (8 atoms): 3 s on 4 vCPUs (AMD EPYC).", "phonopy, phonon dispersion from given force constants (8 atoms): 2 s on 4 vCPUs (AMD EPYC).", "Together these used 2.8 vCPU-hours."]}}